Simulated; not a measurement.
{"formula": "Hf3ZrO8", "space_group": "P1", "property": "surface energy and band edges", "of": {"face": "(-1 1 1)", "terminations": ["half a plane of O, with O at 0.78 Å and O at 0.86 Å beneath it as cut", "half a plane of O, with O at 0.28 Å and O at 0.39 Å beneath it as cut"]}, "method": {"name": "r²SCAN on a slab", "program": "dft"}, "notes": ["The cut leaves half of one plane on each side, and a face that ends in a whole plane can have very different values.", "The cut breaks 12.1 Hf–O (2.03 to 2.24 Å) and 4.4 Zr–O (2.13 to 2.15 Å) bonds per nm², for the two new faces together.", "The slab's two sides differ, so its energy and stress are their means, and any pair of numbers is in the order of the terminations.", "The slab is bare and stoichiometric. A learned potential (PET-OMat) chose its cut.", "The values leave out spin–orbit coupling.", "The remaining notes are on the crystal's structure and ground state.", "The gap in r²SCAN is typically 20 to 30% too narrow, by our tests."], "caution": "Some of these results are doubtful; see the notes after them.", "structure": {"cell": {"a": 5.041, "b": 5.069, "c": 5.256, "alpha": 90.09, "beta": 90.01, "gamma": 90.15}, "sites": [["Hf", "1a", 0, 0, 0], ["Hf", "1a", 0, 0.5007, 0.4353], ["Hf", "1a", 0.5346, 0.5004, 0.9356], ["Zr", "1a", 0.5329, 0.0008, 0.4989], ["O", "1a", 0.1954, 0.1417, 0.3358], ["O", "1a", 0.2008, 0.6429, 0.1035], ["O", "1a", 0.3369, 0.1406, 0.8374], ["O", "1a", 0.3373, 0.6371, 0.6027], ["O", "1a", 0.7301, 0.2514, 0.1981], ["O", "1a", 0.7312, 0.7498, 0.2353], ["O", "1a", 0.8069, 0.2504, 0.7001], ["O", "1a", 0.8076, 0.7491, 0.7367]], "relaxed_in": "r²SCAN", "starting_structure": "an ordered model of a disordered alloy, made by putting other elements into a structure from the Materials Project or the Crystallography Open Database and relaxing it with the learned potential PET-OMat", "slab": {"atoms": 144, "thickness_A": 17.7, "surface_cell": {"a": 7.28, "b": 12.48, "gamma": 88.5}}}, "values": {"mean_surface_energy_J_per_m2": null, "ionisation_energy_eV": null, "electron_affinity_eV": null}, "ground_state": {"method": "r²SCAN", "program": "dft", "energy_above_hull_meV_per_atom": 20, "magnetic_order": "none"}, "notes_on_the_results": {"notes": ["As cut, the slab has an electric field inside, from a polar cut or from charge that passes between its sides, and it wasn't relaxed. Another termination of this face needn't have one. Such a field tilts a slab's levels, and makes its energy depend on its thickness. So its figures are unreliable, and none is given as a value."], "on_the_method": {"known_error": "None applies, since it gives no value."}}, "run_times": {"this_property": ["The learned potential PET-OMat, first guess at the structure, which DFT may not use (12 atoms): 9 s on 4 vCPUs (Intel Xeon).", "The learned potential PET-OMat, screening and relaxations of candidate slabs, 6 runs (at most 128 atoms): from 92 s (1 face) to 3.4 min (12 faces) on 16 vCPUs, summing to 12 min.", "r²SCAN single point, 24 runs: from 20 s (36 atoms, 16 k-points, cell with vacuum) to 17 min (144 atoms, 40 k-points, cell with vacuum) on 16 vCPUs (AMD EPYC), summing to 84 min.", "r²SCAN single point, 10 runs: from 10 s (12 atoms, 80 k-points) to 55 s (24 atoms, 54 k-points) on 4 vCPUs, summing to 3.6 min.", "r²SCAN relaxation in a fixed cell, 2 runs (12 k-points, cell with vacuum): 30 s (36 atoms, 6 steps) and 85 s (60 atoms, 8 steps) on 16 vCPUs (AMD EPYC).", "r²SCAN single point with band energies (60 atoms, 12 k-points, bands at 29 k-points, cell with vacuum): 79 s on 16 vCPUs (AMD EPYC).", "r²SCAN single point with band energies, 2 runs (12 atoms, bands at 1 k-point): 8 s (36 k-points) and 9 s (48 k-points) on 4 vCPUs (AMD EPYC).", "HSE06 single point with band energies (12 atoms, 36 k-points, bands at 2 k-points): 36 s on 16 vCPUs (AMD EPYC).", "HSE06 single point (36 atoms, 6 k-points, cell with vacuum): 8.5 min on 16 vCPUs (AMD EPYC).", "Together these used 29 vCPU-hours.", "These runs were for 10 cuts of its faces together."]}}